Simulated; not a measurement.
{"formula": "LaEu3V4O16", "space_group": "C222", "property": "relaxed structure and formation energy", "method": {"name": "r²SCAN", "program": "dft", "known_error": "On oxides and halides in our tests, it missed measured formation enthalpies by 0.07 eV per atom and volumes by 1% on average. Its competing phases and elements may have used any of our builds. Put on one zero, their energies agreed within 0.13 meV per atom in nine of ten, but about one magnetic run in fifty ended in another state."}, "notes": ["A learned potential took the relaxation's first steps, and DFT finished it. No distortion of lower symmetry was looked for, except any that an order of spins or orbitals brings, so the crystal may be unstable against one.", "The hull is built from a list of measured and predicted phases of these elements, in the same method. Most of those were relaxed by a learned potential and then loosely by DFT, which in a few left the potential's cell as it was.", "In our tests the cohesive energies of 22 transition metals missed by 0.4 eV per atom on average, and a compound carries its elements' errors in proportion.", "A label such as Eu1 counts that element's sites, in the structure's order.", "Our list of phases has no other structure of this formula, so none was compared.", "r²SCAN puts Eu's filled 4f levels too high, which narrows the gap of a compound of divalent Eu or closes it, and its volume can be 5% too small. It also binds trivalent Eu too weakly, by about 0.6 eV for each Eu atom beyond its usual error, in our test against measurement.", "Beside the open 4f shell of trivalent Ce, Eu or Yb, the gap in r²SCAN usually opens at the 4f levels, and was 4 to 8 times too narrow in our tests on five oxides.", "r²SCAN can choose the wrong magnetic order, or give one to a crystal that really has none."], "caution": "Some of these results are doubtful; see the notes after them.", "values": {"formation_energy_eV_per_atom": -3.053, "energy_above_hull_meV_per_atom": 4, "cohesive_energy_eV_per_atom": 6.16, "band_gap_eV": 0.54, "density_g_per_cm3": 5.12, "volume_Å3_per_atom": 14.24, "magnetic_order": "ferromagnetic", "kind_of_order_is_decided_in_this_method": false, "net_moment_μB_per_formula_unit": 18.0, "dimensions_of_bonding": 3, "is_polar": false, "nearest_neighbours_Å": {"V–O": 1.71, "Eu–O": 2.35, "La–O": 2.45}, "neighbours": {"La": "8 O (4 at 2.45 and 4 at 2.52 Å)", "Eu1 and Eu2": "8 O at 2.35 to 2.49 Å", "V1, V2 and V3": "4 O at 1.71 Å [VO₄ tetrahedron, angles 100 to 116°]", "O1 and O3": "1 V at 1.71 Å, 1 La at 2.45 to 2.52 Å and 1 Eu at 2.40 to 2.46 Å", "O2 and O4": "1 V at 1.71 Å and 2 Eu at 2.35 to 2.49 Å"}, "shortest_distances_of_other_pairs_Å": {"La–V": 3.2, "Eu–V": 3.2, "V–V": 3.94, "Eu–Eu": 3.97}, "lowest_mixture_of_other_formulas": [{"formula": "EuVO4", "space_group": "I4_1/amd", "share_of_atoms": 0.75, "formation_energy_eV_per_atom": -2.981, "structure_is_from": "the Materials Project"}, {"formula": "LaVO4", "space_group": "I4_1/amd", "share_of_atoms": 0.25, "formation_energy_eV_per_atom": -3.287, "structure_is_from": "the Materials Project"}], "energy_above_that_mixture_meV_per_atom": 4}, "structure": {"cell": {"a": 6.409, "b": 10.3, "c": 10.356}, "sites": [["La", "2a", 0, 0, 0], ["Eu", "2c", 0.5, 0, 0.5], ["Eu", "4k", 0.25, 0.25, 0.2532], ["V", "2b", 0, 0.5, 0], ["V", "2d", 0, 0, 0.5], ["V", "4k", 0.25, 0.25, 0.7429], ["O", "8l", 0.0788, 0.1608, 0.8325], ["O", "8l", 0.078, 0.3412, 0.655], ["O", "8l", 0.1664, 0.408, 0.091], ["O", "8l", 0.1702, 0.0901, 0.4096]], "relaxed_in": "r²SCAN", "before_relaxation": {"source": "a guess, made by putting other elements into another crystal's structure, and relaxing or resizing it with learned potentials", "space_group": "C222", "cell": {"a": 6.417, "b": 10.352, "c": 10.355}, "sites": [["La", "2a", 0, 0, 0], ["Eu", "2c", 0.5, 0, 0.5], ["Eu", "4k", 0.25, 0.25, 0.2533], ["V", "2b", 0, 0.5, 0], ["V", "2d", 0, 0, 0.5], ["V", "4k", 0.25, 0.25, 0.7435], ["O", "8l", 0.0778, 0.161, 0.8338], ["O", "8l", 0.0778, 0.3409, 0.6546], ["O", "8l", 0.1668, 0.408, 0.0917], ["O", "8l", 0.1703, 0.0904, 0.4092]]}}, "notes_on_the_results": {"notes": ["The lowest orders that were compared lie within 1 meV per magnetic atom of each other, so in this method the crystal would order only below about 10 K, if at all, unless other pairs of spins couple more strongly.", "Through its 8 O, La shares edges with 4 Eu and 2 V, and corners with 4 V. Through its 8 O, Eu1 shares edges with 4 Eu and 2 V, and corners with 4 V. Through its 8 O, Eu2 shares edges with 2 La, 2 Eu and 2 V, and corners with 4 V. Through its 4 O, V1 shares edges with 2 La, and corners with 4 Eu. Through its 4 O, V2 shares edges with 2 Eu, and corners with 4 Eu. Through its 4 O, V3 shares edges with 2 Eu, and corners with 2 La and 2 Eu.", "The formation energy is relative to double hcp La, distorted bcc Eu (antiferromagnetic in r²SCAN), bcc V and O₂ molecules.", "The LaVO₄ in the mixture lies 10 meV per atom below a measured form, which is in space group P2_1/c (COD 2300278).", "The relaxed crystal is itself among the listed phases, one built by analogy with a form of GdY₃V₄O₁₆.", "Its Eu has a moment of about 6 μB, which marks it as trivalent, or nearly so. The real trivalent ion has no moment in its ground state, since its orbital moment, which is left out here, cancels its spin. r²SCAN also puts its one empty majority-spin 4f level at or just above the Fermi level, which closes any real gap or makes it far too narrow.", "The magnetic order is undecided, since the lowest states are too close to rank with confidence.", "Whether the band gap is direct is left open, since the calculated cell is nearly 2 copies of a smaller one, whose bands it folds together."]}, "run_times": {"relaxation_and_ground_state": ["The learned potential PET-OMat, first guess at the structure, which DFT may not use (24 atoms): 11 s on 4 vCPUs (AMD EPYC).", "r²SCAN single point, 3 runs (24 atoms, 32 k-points, spin-polarised): from 36 s (light settings) to 80 s on 4 vCPUs (Intel Xeon), summing to 2.5 min.", "r²SCAN single point, 14 runs (spin-polarised): from 22 s (24 atoms, 32 k-points, light settings) to 2.4 min (48 atoms, 60 k-points) on 16 vCPUs (Intel Xeon), summing to 11 min.", "r²SCAN relaxation (24 atoms, 48 k-points, spin-polarised, 6 steps): 36 s on 16 vCPUs (Intel Xeon).", "r²SCAN single point with band energies, 2 runs (24 atoms, 120 k-points, spin-polarised): 60 s (bands at 17 k-points) and 1.9 min (bands at 90 k-points) on 16 vCPUs (Intel Xeon).", "Together these used 4.1 vCPU-hours."]}}